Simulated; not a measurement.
{"formula": "FeCo3", "space_group": "P4/mmm", "property": "surface energy and work function", "of": {"face": "(0 0 1)", "terminations": ["Fe, with Co at 1.89 Å beneath it as cut", "Co, with Co at 1.73 Å and Co at 3.47 Å beneath it as cut"]}, "method": {"name": "r²SCAN on a slab", "program": "dft", "known_error": "In our r²SCAN tests on four faces of Fe and Ni, work functions were 0.25 to 1.0 eV too low, and Fe's mean surface energy matched measurement; other magnets' are untested."}, "notes": ["The slab was started in the crystal's magnetic order, and no other was tried at the face.", "The surface stress is rough: in our test on one face of a metal, it went from 0.8 to 1.9 N/m with the mesh and the thickness.", "The moments are sizes, for each element's outermost atoms, however deep those lie. Each is within a sphere whose radius is about 0.4 of its atom's shortest bond, so a change in that bond at the face changes the value by that alone.", "The cut breaks 65.4 Fe–Co (2.58 Å) bonds per nm², for the two new faces together.", "The slab's two sides differ, so its energy and stress are their means, and any pair of numbers is in the order of the terminations.", "The slab is bare and stoichiometric. A learned potential (PET-OMat) chose its cut and starting positions, from which r²SCAN relaxed it, with its middle held. A reconstruction may have been missed, and no other thickness was tried.", "The remaining notes are on the crystal's structure and ground state.", "r²SCAN puts the magnetic metals Cr, Fe and Co too low in energy beside many of their compounds, so one that has been made can seem unstable, most of all where that element is among its competing phases.", "r²SCAN can give a metal moments that are too large, or that the real one lacks, and can choose the wrong order."], "caution": "The crystal's structure or ground state is in some doubt; see the notes after the results.", "values": {"mean_surface_energy_J_per_m2": 2.54, "work_function_eV": [4.91, 4.39], "mean_tensile_surface_stress_averaged_over_directions_N_per_m": 1.8, "outer_atoms_move_out_from_slab_middle_A": [{"Fe": -0.03}, {"Co": -0.01}], "moment_within_spheres_of_topmost_atoms_μB": [{"Fe": 3.03, "Co": 1.93}, {"Fe": 2.9, "Co": 2.04}], "their_moment_within_spheres_in_the_crystal_μB": [{"Fe": 2.9, "Co": 1.94}, {"Fe": 2.9, "Co": 1.94}]}, "structure": {"cell": {"a": 2.473, "c": 7.252}, "sites": [["Fe", "1a", 0, 0, 0], ["Co", "1b", 0, 0, 0.5], ["Co", "2h", 0.5, 0.5, 0.261]], "relaxed_in": "r²SCAN", "starting_structure": "a calculated one from the Materials Project", "slab": {"atoms": 8, "thickness_A": 14.5, "surface_cell": {"a": 2.47, "b": 2.47, "gamma": 90.0}}}, "ground_state": {"method": "r²SCAN", "program": "dft", "energy_above_hull_meV_per_atom": 110, "magnetic_order": "ferromagnetic"}, "notes_on_the_results": {"notes": ["Another cut of this face gives 2.58 J/m², as the mean of its two sides.", "The remaining notes are on the crystal's structure and ground state.", "Another structure of this formula, one from the Materials Project in space group Pm-3m, lies 14 meV per atom below the crystal."]}, "run_times": {"this_property": ["The learned potential PET-OMat, first guess at the structure, which DFT may not use (4 atoms): 11 s on 4 vCPUs (Intel Xeon).", "The learned potential PET-OMat, screening and relaxations of candidate slabs, 3 runs (at most 96 atoms): from 16 s (1 face) to 1.7 min (14 faces) on 16 vCPUs (AMD EPYC), summing to 2.5 min.", "r²SCAN relaxation in a fixed cell, 5 runs (spin-polarised, cell with vacuum): from 19 s (8 atoms, 225 k-points, 6 steps) to 1.8 min (40 atoms, 45 k-points, 5 steps) on 16 vCPUs (AMD EPYC), summing to 5.0 min.", "r²SCAN single point, 4 runs (spin-polarised): from 34 s (8 atoms, 2,376 k-points) to 1.9 min (40 atoms, 88 k-points, cell with vacuum) on 16 vCPUs (AMD EPYC), summing to 5.7 min.", "r²SCAN single point, 5 runs (spin-polarised): from 32 s (4 atoms, 4,356 k-points) to 98 s (4 atoms, 4,928 k-points) on 4 vCPUs (AMD EPYC), summing to 5.2 min.", "Together these used 3.9 vCPU-hours.", "These runs were for 5 cuts of its faces together."]}}